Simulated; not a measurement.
{"material": "Hf₂Ni on GaSb(110)", "family": "metallic compounds on III–V and II–VI semiconductors", "design": {"semiconductor": "GaSb", "face": "(110)", "contact": "Hf2Ni"}, "name": "Hf₂Ni on GaSb(110)", "semiconductor": "GaSb", "semiconductor_face": "(110)", "contact": "Hf2Ni", "contact_structure": "relaxed from COD 1524523", "contact_space_group": "I4/mcm", "spin": "none, so any magnetic order is left out", "terminating_element": null, "segregated_element": null, "method": "Periodic cells of alternating semiconductor and contact, each with two interfaces and its own orientation of the contact, which takes the strain. The learned potential PET-MAD chose each cell's endings and arrangement. Our DFT code then relaxed all but the semiconductor's middle in r²SCAN (PAW, 480 eV). A barrier joins r²SCAN's Fermi level to the bulk's HSE06 band edges through the electrostatic potential in that middle, with spin–orbit coupling in the valence edge. It and the interface energy are means of the cell's two interfaces. The interface energy is against the bulk semiconductor and the strained contact, whose strain energy is the learned potential's, at the chemical potentials given, which are in the middle of any range that is left free, and against the pure element for any added atoms. That with no reservoir has each cell at the potentials that favour it least, of those that the two crystals allow. A relaxation has settled once its forces are under 0.12 eV/Å and the next step promises under 0.03 eV, or once they are under 0.35 eV/Å and two steps have gained under 0.03 eV.", "check_against_measurements": {"summary": "This method failed its comparison with measurements on such contacts. Against 47 published barriers of cleanly laid contacts on III–V crystals, nearly all pure metals and two on an antimony-covered face, it was 0.30 eV off (root mean square), and 0.19 eV too low on average. The difference between two contacts on one crystal was 0.22 eV off, which is worse than the 0.17 eV of predicting none, though the difference between two semiconductors under one metal did beat that. These compounds, the ordered alloys and interface energies are unchecked. So these values are this method's, and aren't known to be a real contact's.", "properties": {}}, "notes": ["every interface is clean and at 0 K; the search lets the outer 3 to 4 Å of each crystal mix, which for a reactive metal can take up most or all of the contact, as that may be only 11 Å thick", "the search is short and can miss the lowest arrangement, and the barriers have no image lowering or band bending", "the k-mesh is shifted to leave out the zone's centre, so states at a band's very edge aren't sampled; a negative barrier means that the Fermi level lies in the band, and its size is rough", "VASP supplied the band edges' small steps from the k-mesh to the true extrema, and the spin–orbit shift"], "caution": "Some of these results are doubtful; see the notes after them.", "electron_barrier_eV": 0.19, "hole_barrier_eV": 0.34, "hse06_band_gap_eV": 0.54, "interface_energy_J_per_m2": 0.12, "interface_energy_with_no_reservoir_J_per_m2": 0.28, "values_are": "means over the cells", "cells_without_a_result": 0, "barrier_standard_error_eV": 0.1, "barrier_standard_error_is": "from the 0.14 eV by which such a contact's cells usually scatter", "chemical_potentials_against_the_elements_eV": {"Ga": -0.23, "Sb": -0.23, "Hf": -0.24, "Ni": -0.48}, "cells": [{"contact_face": "(001)", "contact_strains_percent": [2.0, -3.8], "area_angstrom2": 79.8, "formula": "Ga40Hf43Ni24Sb39", "electron_barrier_eV": 0.18, "hole_barrier_eV": 0.35, "interface_energy_J_per_m2": 0.1, "rough_electron_barriers_at_the_semiconductors_upper_and_lower_faces_from_the_field_in_its_middle_eV": [0.1, 0.27], "depth_of_the_deepest_atom_whose_bonding_differs_from_the_bulks_angstrom": 4.5, "k_mesh": [4, 2, 1], "largest_force_eV_per_angstrom": 0.115, "relaxation_settled": true, "thickest_mixed_layer_angstrom": 2.0, "contact_atoms": 67, "contact_atoms_over_3.6_angstrom_from_the_semiconductors": 40, "structure_from_the_learned_potential": {"lattice_angstrom": [[0.0, 6.132, 0.0], [-13.008, 0.0, 0.0], [-1.732, -2.635, 41.166]], "species": ["Ni", "Ni", "Ni", "Ni", "Hf", "Hf", "Hf", "Hf", "Hf", "Hf", "Hf", "Hf", "Ni", "Ni", "Ni", "Ni", "Ga", "Ga", "Ga", "Ga", "Ga", "Sb", "Sb", "Sb", "Hf", "Sb", "Ga", "Sb", "Sb", "Ga", "Sb", "Sb", "Ga", "Ga", "Sb", "Ga", "Sb", "Sb", "Sb", "Ga", "Ga", "Ga", "Sb", "Sb", "Sb", "Ga", "Ga", "Ga", "Sb", "Sb", "Sb", "Ga", "Ga", "Ga", "Sb", "Sb", "Sb", "Ga", "Ga", "Ga", "Sb", "Sb", "Sb", "Ga", "Ga", "Ga", "Sb", "Sb", "Sb", "Ga", "Ga", "Ga", "Ga", "Sb", "Sb", "Sb", "Ga", "Ga", "Sb", "Ga", "Ga", "Ga", "Sb", "Sb", "Ga", "Sb", "Sb", "Ga", "Hf", "Hf", "Sb", "Sb", "Sb", "Ga", "Sb", "Ga", "Ga", "Ga", "Ni", "Ni", "Ni", "Ni", "Hf", "Hf", "Hf", "Hf", "Hf", "Hf", "Hf", "Hf", "Ni", "Ni", "Ni", "Ni", "Hf", "Hf", "Hf", "Hf", "Hf", "Hf", "Hf", "Hf", "Ni", "Ni", "Ni", "Ni", "Hf", "Hf", "Hf", "Hf", "Hf", "Hf", "Hf", "Hf", "Ni", "Ni", "Ni", "Ni", "Hf", "Hf", "Hf", "Hf", "Hf", "Hf", "Hf", "Hf"], "cartesian_positions_angstrom": [[-3.018, 3.245, -15.617], [-9.516, 3.236, -15.573], [-12.751, 0.187, -15.584], [-6.257, 0.199, -15.555], [-4.05, 5.282, -14.326], [-1.916, 1.227, -14.333], [-8.456, 1.202, -14.3], [-0.845, 4.284, -14.305], [-7.342, 4.295, -14.269], [-10.597, 5.264, -14.262], [-5.125, 2.214, -14.259], [-11.709, 2.186, -14.229], [-3.011, 3.274, -12.916], [-9.511, 3.235, -12.908], [-6.281, 0.162, -12.828], [-12.799, 0.17, -12.761], [-5.235, 4.229, -12.133], [-11.754, 4.081, -12.086], [-2.007, 5.429, -12.098], [-8.62, 5.402, -12.079], [-0.784, 2.327, -12.1], [-7.263, 2.358, -11.922], [-3.926, 1.124, -11.781], [-10.592, 1.125, -11.758], [-6.34, 0.036, -10.224], [-0.152, 5.116, -10.06], [-1.808, 2.98, -9.925], [-4.291, 4.23, -9.511], [-8.849, 4.614, -9.527], [-6.68, 3.105, -9.343], [-10.862, 1.873, -7.801], [-2.081, 1.566, -7.632], [-4.217, 6.14, -7.578], [-12.828, 0.147, -7.527], [-6.566, 1.318, -7.447], [-8.958, 0.134, -7.448], [0.0, 4.599, -5.42], [-8.672, 4.599, -5.42], [-4.336, 4.599, -5.42], [-10.84, 3.066, -5.42], [-6.504, 3.066, -5.42], [-2.168, 3.066, -5.42], [-10.84, 1.533, -3.252], [-6.504, 1.533, -3.252], [-2.168, 1.533, -3.252], [-8.672, 0.0, -3.252], [-4.336, 0.0, -3.252], [0.0, 0.0, -3.252], [-8.672, 4.599, -1.084], [-4.336, 4.599, -1.084], [0.0, 4.599, -1.084], [-6.504, 3.066, -1.084], [-2.168, 3.066, -1.084], [-10.84, 3.066, -1.084], [-6.504, 1.533, 1.084], [-2.168, 1.533, 1.084], [-10.84, 1.533, 1.084], [-4.336, 0.0, 1.084], [0.0, 0.0, 1.084], [-8.672, 0.0, 1.084], [-4.336, 4.599, 3.252], [0.0, 4.599, 3.252], [-8.672, 4.599, 3.252], [-2.168, 3.066, 3.252], [-10.84, 3.066, 3.252], [-6.504, 3.066, 3.252], [-2.168, 1.533, 5.42], [-10.84, 1.533, 5.42], [-6.504, 1.533, 5.42], [0.0, 0.0, 5.42], [-8.672, 0.0, 5.42], [-4.336, 0.0, 5.42], [-10.869, 3.228, 7.462], [-4.32, 4.543, 7.531], [-8.599, 4.6, 7.598], [-0.091, 4.632, 7.623], [-6.434, 2.976, 7.656], [-2.215, 2.959, 7.675], [-10.833, 1.519, 9.54], [-8.516, 0.19, 9.627], [-0.164, 0.14, 9.744], [-4.282, 5.853, 9.758], [-6.338, 1.636, 9.977], [-2.326, 1.636, 10.018], [-10.914, 3.344, 11.421], [-0.291, 4.427, 11.693], [-8.676, 4.743, 11.692], [-3.715, 4.197, 11.82], [-4.434, 0.994, 12.21], [-11.158, 0.288, 12.288], [-0.558, 1.484, 13.851], [-5.729, 4.698, 13.856], [-6.992, 1.566, 13.861], [-2.548, 5.747, 13.921], [-10.302, 2.73, 14.011], [-3.651, 2.906, 14.085], [-8.941, 5.828, 14.157], [-12.291, 4.605, 14.229], [-4.674, 0.743, 14.89], [-11.22, 0.538, 14.914], [-8.002, 3.68, 14.961], [-1.486, 3.685, 15.007], [-2.593, 1.666, 16.307], [-3.624, 4.77, 16.324], [-12.383, 2.618, 16.342], [-5.818, 2.69, 16.324], [-6.888, 5.734, 16.337], [-10.158, 4.705, 16.361], [-9.049, 1.639, 16.378], [-0.458, 5.706, 16.395], [-11.248, 0.618, 17.632], [-4.749, 0.655, 17.627], [-7.979, 3.689, 17.63], [-1.496, 3.667, 17.675], [-12.295, 4.68, 18.962], [-5.791, 4.704, 18.948], [-0.437, 1.614, 18.976], [-6.939, 1.632, 18.942], [-9.043, 5.748, 18.956], [-2.557, 5.758, 18.96], [-10.186, 2.671, 18.958], [-3.684, 2.69, 18.954], [-1.49, 3.689, 20.297], [-7.99, 3.689, 20.286], [-11.243, 0.614, 20.295], [-4.746, 0.63, 20.288], [-2.555, 1.637, 21.609], [-9.064, 1.637, 21.618], [-3.672, 4.707, 21.608], [-10.171, 4.703, 21.614], [-12.314, 2.662, 21.621], [-5.819, 2.67, 21.61], [-0.41, 5.726, 21.622], [-6.92, 5.732, 21.61], [-4.745, 0.623, 22.924], [-11.243, 0.614, 22.941], [-1.48, 3.679, 22.939], [-7.996, 3.687, 22.937], [-5.797, 4.681, 24.259], [-12.296, 4.681, 24.286], [-6.949, 1.623, 24.267], [-0.423, 1.611, 24.273], [-2.541, 5.748, 24.248], [-9.052, 5.741, 24.28], [-3.678, 2.682, 24.255], [-10.186, 2.672, 24.28]]}, "structure_relaxed_in_r2scan": {"lattice_angstrom": [[0.0, 6.132, 0.0], [-13.008, 0.0, 0.0], [-1.719, -2.603, 41.213]], "species": ["Ni", "Ni", "Ni", "Ni", "Hf", "Hf", "Hf", "Hf", "Hf", "Hf", "Hf", "Hf", "Ni", "Ni", "Ni", "Ni", "Ga", "Ga", "Ga", "Ga", "Ga", "Sb", "Sb", "Sb", "Hf", "Sb", "Ga", "Sb", "Sb", "Ga", "Sb", "Sb", "Ga", "Ga", "Sb", "Ga", "Sb", "Sb", "Sb", "Ga", "Ga", "Ga", "Sb", "Sb", "Sb", "Ga", "Ga", "Ga", "Sb", "Sb", "Sb", "Ga", "Ga", "Ga", "Sb", "Sb", "Sb", "Ga", "Ga", "Ga", "Sb", "Sb", "Sb", "Ga", "Ga", "Ga", "Sb", "Sb", "Sb", "Ga", "Ga", "Ga", "Ga", "Sb", "Sb", "Sb", "Ga", "Ga", "Sb", "Ga", "Ga", "Ga", "Sb", "Sb", "Ga", "Sb", "Sb", "Ga", "Hf", "Hf", "Sb", "Sb", "Sb", "Ga", "Sb", "Ga", "Ga", "Ga", "Ni", "Ni", "Ni", "Ni", "Hf", "Hf", "Hf", "Hf", "Hf", "Hf", "Hf", "Hf", "Ni", "Ni", "Ni", "Ni", "Hf", "Hf", "Hf", "Hf", "Hf", "Hf", "Hf", "Hf", "Ni", "Ni", "Ni", "Ni", "Hf", "Hf", "Hf", "Hf", "Hf", "Hf", "Hf", "Hf", "Ni", "Ni", "Ni", "Ni", "Hf", "Hf", "Hf", "Hf", "Hf", "Hf", "Hf", "Hf"], "cartesian_positions_angstrom": [[-3.021, 3.239, -15.685], [-9.541, 3.23, -15.608], [-12.773, 0.163, -15.679], [-6.27, 0.176, -15.604], [-4.049, 5.302, -14.385], [-1.918, 1.216, -14.382], [-8.495, 1.199, -14.332], [-0.827, 4.274, -14.349], [-7.34, 4.272, -14.309], [-10.628, 5.256, -14.283], [-5.153, 2.208, -14.306], [-11.752, 2.161, -14.28], [-3.037, 3.27, -12.974], [-9.52, 3.223, -12.905], [-6.289, 0.14, -12.819], [-12.821, 0.161, -12.649], [-5.157, 4.234, -12.146], [-11.778, 4.08, -12.078], [-2.004, 5.376, -12.135], [-8.612, 5.363, -12.097], [-0.838, 2.337, -12.112], [-7.252, 2.354, -11.937], [-3.934, 1.1, -11.809], [-10.573, 1.096, -11.794], [-6.354, 0.021, -10.202], [-0.151, 5.122, -10.006], [-1.714, 2.928, -9.873], [-4.286, 4.212, -9.505], [-8.86, 4.61, -9.532], [-6.682, 3.118, -9.33], [-10.866, 1.879, -7.791], [-2.07, 1.554, -7.595], [-4.218, 6.129, -7.593], [-12.825, 0.125, -7.536], [-6.558, 1.325, -7.426], [-8.938, 0.132, -7.465], [0.0, 4.599, -5.42], [-8.672, 4.599, -5.42], [-4.336, 4.599, -5.42], [-10.84, 3.066, -5.42], [-6.504, 3.066, -5.42], [-2.168, 3.066, -5.42], [-10.84, 1.533, -3.252], [-6.504, 1.533, -3.252], [-2.168, 1.533, -3.252], [-8.672, 0.0, -3.252], [-4.336, 0.0, -3.252], [0.0, 0.0, -3.252], [-8.672, 4.599, -1.084], [-4.336, 4.599, -1.084], [0.0, 4.599, -1.084], [-6.504, 3.066, -1.084], [-2.168, 3.066, -1.084], [-10.84, 3.066, -1.084], [-6.504, 1.533, 1.084], [-2.168, 1.533, 1.084], [-10.84, 1.533, 1.084], [-4.336, 0.0, 1.084], [0.0, 0.0, 1.084], [-8.672, 0.0, 1.084], [-4.336, 4.599, 3.252], [0.0, 4.599, 3.252], [-8.672, 4.599, 3.252], [-2.168, 3.066, 3.252], [-10.84, 3.066, 3.252], [-6.504, 3.066, 3.252], [-2.168, 1.533, 5.42], [-10.84, 1.533, 5.42], [-6.504, 1.533, 5.42], [0.0, 0.0, 5.42], [-8.672, 0.0, 5.42], [-4.336, 0.0, 5.42], [-10.866, 3.25, 7.459], [-4.317, 4.536, 7.524], [-8.588, 4.604, 7.59], [-0.096, 4.634, 7.618], [-6.43, 2.976, 7.643], [-2.214, 2.948, 7.686], [-10.814, 1.522, 9.503], [-8.5, 0.207, 9.619], [-0.139, 0.149, 9.739], [-4.34, 5.898, 9.717], [-6.34, 1.691, 9.968], [-2.33, 1.618, 10.022], [-10.868, 3.368, 11.388], [-0.26, 4.409, 11.634], [-8.643, 4.752, 11.678], [-3.801, 4.221, 11.783], [-4.427, 0.987, 12.238], [-11.152, 0.293, 12.259], [-0.562, 1.459, 13.834], [-5.696, 4.703, 13.898], [-6.978, 1.548, 13.864], [-2.578, 5.708, 13.924], [-10.324, 2.718, 14.008], [-3.557, 2.894, 14.057], [-8.957, 5.785, 14.159], [-12.37, 4.61, 14.199], [-4.659, 0.744, 14.905], [-11.227, 0.512, 14.889], [-8.007, 3.656, 14.974], [-1.481, 3.682, 15.004], [-2.588, 1.657, 16.336], [-3.643, 4.753, 16.352], [-12.369, 2.609, 16.346], [-5.818, 2.703, 16.357], [-6.882, 5.759, 16.349], [-10.18, 4.681, 16.375], [-9.043, 1.633, 16.395], [-0.463, 5.72, 16.405], [-11.253, 0.597, 17.657], [-4.739, 0.66, 17.654], [-7.985, 3.705, 17.658], [-1.492, 3.657, 17.696], [-12.299, 4.669, 18.968], [-5.807, 4.709, 18.955], [-0.422, 1.609, 18.992], [-6.942, 1.634, 18.964], [-9.048, 5.75, 18.969], [-2.566, 5.752, 18.973], [-10.18, 2.665, 18.974], [-3.695, 2.696, 18.968], [-1.489, 3.686, 20.298], [-7.998, 3.687, 20.29], [-11.243, 0.61, 20.296], [-4.75, 0.634, 20.28], [-2.56, 1.656, 21.604], [-9.071, 1.656, 21.626], [-3.674, 4.725, 21.614], [-10.167, 4.719, 21.632], [-12.311, 2.644, 21.633], [-5.826, 2.658, 21.616], [-0.407, 5.708, 21.625], [-6.927, 5.724, 21.615], [-4.749, 0.632, 22.924], [-11.244, 0.611, 22.966], [-1.478, 3.677, 22.938], [-8.001, 3.698, 22.962], [-5.808, 4.695, 24.249], [-12.301, 4.681, 24.294], [-6.954, 1.628, 24.273], [-0.407, 1.606, 24.288], [-2.543, 5.76, 24.244], [-9.061, 5.746, 24.296], [-3.679, 2.693, 24.244], [-10.178, 2.682, 24.294]]}}, {"contact_face": "(101)", "contact_strains_percent": [5.1, -3.8], "area_angstrom2": 53.2, "formula": "Ga26Hf32Ni14Sb25", "electron_barrier_eV": 0.2, "hole_barrier_eV": 0.34, "interface_energy_J_per_m2": 0.14, "k_mesh": [4, 4, 1], "largest_force_eV_per_angstrom": 0.09, "relaxation_settled": true, "thickest_mixed_layer_angstrom": 0.6, "contact_atoms": 46, "contact_atoms_over_3.6_angstrom_from_the_semiconductors": 28, "structure_from_the_learned_potential": {"lattice_angstrom": [[0.0, 6.132, 0.0], [-8.672, 0.0, 0.0], [-2.236, 2.346, 42.005]], "species": ["Hf", "Hf", "Ni", "Ni", "Hf", "Hf", "Hf", "Ni", "Ga", "Hf", "Hf", "Hf", "Ga", "Sb", "Sb", "Sb", "Sb", "Ga", "Ga", "Sb", "Ga", "Ga", "Sb", "Sb", "Sb", "Ga", "Ga", "Sb", "Sb", "Ga", "Ga", "Sb", "Sb", "Ga", "Ga", "Sb", "Sb", "Ga", "Ga", "Sb", "Sb", "Ga", "Ga", "Sb", "Sb", "Ga", "Ga", "Ga", "Sb", "Ga", "Sb", "Ga", "Sb", "Sb", "Ga", "Ga", "Sb", "Sb", "Ga", "Sb", "Ga", "Hf", "Hf", "Ga", "Ni", "Hf", "Hf", "Hf", "Hf", "Ni", "Ni", "Hf", "Hf", "Hf", "Hf", "Ni", "Ni", "Hf", "Hf", "Hf", "Hf", "Ni", "Ni", "Hf", "Hf", "Hf", "Hf", "Ni", "Ni", "Hf", "Hf", "Hf", "Hf", "Ni", "Ni", "Hf", "Hf"], "cartesian_positions_angstrom": [[-0.777, 0.941, -15.58], [-5.057, 4.005, -15.477], [-7.868, 5.026, -15.126], [-3.573, 1.89, -15.107], [-1.879, 4.095, -14.869], [-6.091, 1.004, -14.846], [-8.079, 2.863, -13.499], [-1.844, 1.783, -13.462], [-6.284, 4.801, -13.181], [-3.725, 5.899, -13.038], [-0.138, 5.951, -12.693], [-4.316, 2.847, -12.589], [-1.764, 3.859, -12.203], [-6.378, 1.046, -11.762], [-2.154, 1.19, -11.06], [-4.293, 4.733, -10.037], [-8.624, 4.636, -9.94], [-6.441, 3.081, -9.864], [-2.181, 3.275, -9.371], [-6.497, 1.574, -7.644], [-8.62, 6.104, -7.641], [-4.39, 6.118, -7.637], [-2.166, 1.462, -7.476], [-4.336, 4.599, -5.42], [0.0, 4.599, -5.42], [-2.168, 3.066, -5.42], [-6.504, 3.066, -5.42], [-2.168, 1.533, -3.252], [-6.504, 1.533, -3.252], [0.0, 0.0, -3.252], [-4.336, 0.0, -3.252], [0.0, 4.599, -1.084], [-4.336, 4.599, -1.084], [-6.504, 3.066, -1.084], [-2.168, 3.066, -1.084], [-6.504, 1.533, 1.084], [-2.168, 1.533, 1.084], [-4.336, 0.0, 1.084], [0.0, 0.0, 1.084], [-4.336, 4.599, 3.252], [0.0, 4.599, 3.252], [-2.168, 3.066, 3.252], [-6.504, 3.066, 3.252], [-2.168, 1.533, 5.42], [-6.504, 1.533, 5.42], [0.0, 0.0, 5.42], [-4.336, 0.0, 5.42], [-6.548, 3.127, 7.52], [-4.316, 4.528, 7.536], [-2.138, 3.042, 7.632], [-0.024, 4.656, 7.647], [-4.288, 6.117, 9.606], [-6.456, 1.517, 9.59], [-2.188, 1.552, 9.886], [-0.032, 6.141, 9.899], [-5.234, 2.596, 11.654], [-5.211, 5.311, 12.006], [-0.664, 4.653, 12.091], [-2.65, 2.224, 12.49], [-7.264, 2.155, 13.408], [-2.922, 5.444, 13.477], [-4.643, 3.365, 14.275], [-0.509, 0.366, 14.354], [-7.224, 4.519, 14.766], [-2.888, 1.402, 14.737], [-5.356, 0.323, 14.834], [-1.191, 3.386, 14.852], [-2.894, 5.373, 16.335], [-7.235, 2.244, 16.416], [-1.18, 1.346, 16.667], [-5.516, 4.383, 16.645], [-3.866, 2.325, 17.01], [-8.272, 5.386, 17.112], [-1.277, 3.325, 18.377], [-5.598, 0.25, 18.321], [-8.18, 1.319, 18.733], [-3.858, 4.383, 18.71], [-2.113, 0.266, 19.106], [-6.444, 3.349, 19.087], [-8.226, 5.367, 20.391], [-3.88, 2.307, 20.377], [-6.488, 1.265, 20.743], [-2.156, 4.329, 20.763], [-0.428, 2.298, 21.135], [-4.761, 5.372, 21.117], [-2.186, 0.261, 22.42], [-6.519, 3.333, 22.398], [-0.456, 4.367, 22.784], [-4.789, 1.298, 22.768], [-3.054, 3.318, 23.145], [-7.384, 0.26, 23.151], [-0.472, 2.283, 24.449], [-4.852, 5.352, 24.427], [-7.434, 4.314, 24.821], [-3.084, 1.226, 24.806], [-1.279, 5.38, 25.207], [-5.693, 2.308, 25.149]]}, "structure_relaxed_in_r2scan": {"lattice_angstrom": [[0.0, 6.132, 0.0], [-8.672, 0.0, 0.0], [-2.236, 2.33, 42.009]], "species": ["Hf", "Hf", "Ni", "Ni", "Hf", "Hf", "Hf", "Ni", "Ga", "Hf", "Hf", "Hf", "Ga", "Sb", "Sb", "Sb", "Sb", "Ga", "Ga", "Sb", "Ga", "Ga", "Sb", "Sb", "Sb", "Ga", "Ga", "Sb", "Sb", "Ga", "Ga", "Sb", "Sb", "Ga", "Ga", "Sb", "Sb", "Ga", "Ga", "Sb", "Sb", "Ga", "Ga", "Sb", "Sb", "Ga", "Ga", "Ga", "Sb", "Ga", "Sb", "Ga", "Sb", "Sb", "Ga", "Ga", "Sb", "Sb", "Ga", "Sb", "Ga", "Hf", "Hf", "Ga", "Ni", "Hf", "Hf", "Hf", "Hf", "Ni", "Ni", "Hf", "Hf", "Hf", "Hf", "Ni", "Ni", "Hf", "Hf", "Hf", "Hf", "Ni", "Ni", "Hf", "Hf", "Hf", "Hf", "Ni", "Ni", "Hf", "Hf", "Hf", "Hf", "Ni", "Ni", "Hf", "Hf"], "cartesian_positions_angstrom": [[-0.787, 0.949, -15.593], [-5.027, 4.003, -15.509], [-7.867, 5.04, -15.181], [-3.578, 1.879, -15.138], [-1.862, 4.133, -14.887], [-6.077, 0.987, -14.884], [-8.09, 2.865, -13.546], [-1.851, 1.806, -13.473], [-6.267, 4.772, -13.201], [-3.707, 5.924, -13.042], [-0.134, 5.949, -12.679], [-4.282, 2.858, -12.597], [-1.763, 3.872, -12.221], [-6.364, 1.061, -11.8], [-2.154, 1.2, -11.054], [-4.299, 4.742, -10.031], [-8.617, 4.61, -9.958], [-6.427, 3.058, -9.859], [-2.188, 3.267, -9.355], [-6.499, 1.571, -7.634], [-8.626, 6.09, -7.661], [-4.395, 6.114, -7.634], [-2.17, 1.454, -7.464], [-4.336, 4.599, -5.42], [0.0, 4.599, -5.42], [-2.168, 3.066, -5.42], [-6.504, 3.066, -5.42], [-2.168, 1.533, -3.252], [-6.504, 1.533, -3.252], [0.0, 0.0, -3.252], [-4.336, 0.0, -3.252], [0.0, 4.599, -1.084], [-4.336, 4.599, -1.084], [-6.504, 3.066, -1.084], [-2.168, 3.066, -1.084], [-6.504, 1.533, 1.084], [-2.168, 1.533, 1.084], [-4.336, 0.0, 1.084], [0.0, 0.0, 1.084], [-4.336, 4.599, 3.252], [0.0, 4.599, 3.252], [-2.168, 3.066, 3.252], [-6.504, 3.066, 3.252], [-2.168, 1.533, 5.42], [-6.504, 1.533, 5.42], [0.0, 0.0, 5.42], [-4.336, 0.0, 5.42], [-6.546, 3.132, 7.528], [-4.298, 4.516, 7.529], [-2.116, 3.027, 7.639], [-0.017, 4.664, 7.646], [-4.259, 6.096, 9.603], [-6.42, 1.524, 9.61], [-2.173, 1.555, 9.889], [-0.004, 6.148, 9.905], [-5.177, 2.61, 11.665], [-5.255, 5.345, 11.982], [-0.765, 4.633, 12.067], [-2.597, 2.249, 12.507], [-7.293, 2.151, 13.384], [-2.958, 5.432, 13.491], [-4.681, 3.356, 14.284], [-0.55, 0.344, 14.327], [-7.253, 4.54, 14.77], [-2.918, 1.405, 14.753], [-5.368, 0.323, 14.799], [-1.208, 3.381, 14.866], [-2.901, 5.393, 16.366], [-7.257, 2.249, 16.39], [-1.169, 1.366, 16.667], [-5.483, 4.392, 16.67], [-3.865, 2.341, 17.032], [-8.318, 5.401, 17.12], [-1.287, 3.308, 18.381], [-5.612, 0.249, 18.332], [-8.177, 1.341, 18.72], [-3.843, 4.409, 18.718], [-2.103, 0.26, 19.11], [-6.442, 3.342, 19.076], [-8.217, 5.382, 20.404], [-3.888, 2.32, 20.383], [-6.483, 1.242, 20.73], [-2.161, 4.312, 20.763], [-0.424, 2.318, 21.121], [-4.773, 5.376, 21.1], [-2.173, 0.25, 22.408], [-6.516, 3.303, 22.383], [-0.456, 4.382, 22.79], [-4.776, 1.299, 22.762], [-3.056, 3.306, 23.127], [-7.382, 0.239, 23.133], [-0.478, 2.291, 24.426], [-4.846, 5.36, 24.442], [-7.438, 4.294, 24.803], [-3.1, 1.208, 24.789], [-1.297, 5.396, 25.182], [-5.692, 2.317, 25.115]]}}], "notes_on_the_results": {"notes": ["at electron barriers under 0.20 eV the Fermi level is inside r²SCAN's own conduction band, whose electrons may hold the barrier up", "in 1 of its 2 cells the two crystals have mixed, so the interface isn't abrupt: the barrier there is that of the mixed layer found, and not of the contact's own crystal and face, and the interface energy includes the heat of that reaction, as far as this thin cell and short search let it go", "the search could add or remove atoms at the chemical potentials given, as if from a reservoir, and the interface energy includes what that gained; had the two crystals been their only source, with pure elements left over, the same cells would give 0.28 J/m², or less if those elements reacted in turn", "the calculated gap is 0.2 to 0.4 eV narrower than the measured one"]}, "run_times": ["structure search with the learned potential PET-MAD, 2 runs (97 to 146 atoms): 696 to 889 s each on 16 vCPUs (AMD EPYC).", "r²SCAN relaxation in our DFT code, 2 runs (97 to 146 atoms): 289 to 477 s each on 16 vCPUs (AMD EPYC, Intel Xeon).", "r²SCAN single point in our DFT code (146 atoms): 1,926 s on 16 vCPUs (AMD EPYC).", "r²SCAN single point in our DFT code (97 atoms): 295 s on 16 vCPUs (AMD EPYC)."]}